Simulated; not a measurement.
{"formula": "Ti3NbO8", "space_group": "P2/m", "property": "band gap", "method": {"name": "HSE06, without phonons or spin–orbit coupling", "program": "dft", "known_error": "In our tests HSE06 left no gap in two magnets that are measured to have one of about 1 eV or more."}, "notes": ["The calculation keeps the crystal's symmetry, so it could miss a gap that needs orbitals or charges to order, or atoms to pair.", "The remaining notes are on the crystal's structure and ground state.", "r²SCAN+U can choose the wrong magnetic order, or give one to a crystal that really has none."], "caution": "The crystal's structure or ground state is in some doubt; see the notes after the results.", "values": {"band_gap_eV": 0.0, "sizes_of_the_largest_moments_within_atomic_spheres_μB": {"Ti": 0.19}}, "structure": {"cell": {"a": 4.66, "b": 2.983, "c": 9.328, "beta": 90.57}, "sites": [["Ti", "1a", 0, 0, 0], ["Ti", "2n", 0.496, 0.5, 0.759], ["Nb", "1c", 0, 0, 0.5], ["O", "2m", 0.2992, 0, 0.6553], ["O", "2m", 0.3103, 0, 0.1498], ["O", "2n", 0.1906, 0.5, 0.903], ["O", "2n", 0.2102, 0.5, 0.3974]], "relaxed_in": "r²SCAN+U (U = 1.4 eV on Ti)", "starting_structure": "a calculated one from the Materials Project"}, "ground_state": {"method": "r²SCAN+U", "program": "dft", "energy_above_hull_meV_per_atom": 17, "band_gap_eV": 0.0, "magnetic_order": "ferromagnetic", "kind_of_order_is_decided_in_this_method": false}, "notes_on_the_results": {"notes": ["Neither spin has a gap at the Fermi level in HSE06.", "The remaining notes are on the crystal's structure and ground state.", "Another structure of this formula, one from the Materials Project in space group C2/m, lies 10 meV per atom below the crystal.", "The magnetic order is undecided, since the lowest states are too close to rank with confidence.", "The ground state's Fermi level lies about 0.6 eV above a gap of about 2.1 eV, with 1 electron between them for every 12 atoms.", "The crystal comes out as a metal with its U, which suits insulators: a U favours moments, and an order of charges or orbitals that would open a gap can be missed."]}, "run_times": {"this_property": ["HSE06 single point with band energies, 2 runs (12 atoms, 150 k-points, bands at 16 k-points, spin-polarised): 8.2 to 12 min each on 16 vCPUs (AMD EPYC).", "PBEsol+U single point, 2 runs (12 atoms, 30 k-points, spin-polarised): 4 to 9 s each on 4 vCPUs (AMD EPYC).", "PBEsol+U search for the lowest filling of the orbitals (12 atoms, 30 k-points, spin-polarised, light settings): 28 s on 4 vCPUs (AMD EPYC).", "Together these used 5.4 vCPU-hours."]}}